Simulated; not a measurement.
{"reaction": "SiCl2 → SiCl + Cl", "what": "Loss of Cl from silicon dichloride as a radical, in the gas", "about": "Each species is calculated as one uncharged molecule in vacuum, in its lowest form found, whatever its form in a real solid, liquid or vapour. Molecules are chosen to fill series, and some have never been made.", "series": ["Loss of Cl from MCl2 as a radical, in the gas", "Loss of X from SiX2 as a radical, in the gas", "Loss of Cl from SiClₙ as a radical, in the gas"], "method": {"program": "The DFT code, in Gaussian basis sets, with all electrons and scalar relativity (X2C).", "structures": "Shapes, conformers and spins were searched with the learned potential OrbMol-v2. The lowest few of each spin were then relaxed in PBE0-D3(BJ), which also gave the harmonic vibrations. That used x2c-TZVPPall on C and H, and the energies' basis on other atoms.", "energies": "Single points on those structures, each with a search for lower electronic states, in x2c-TZVPPall (quadruple zeta from K on) with added diffuse functions, and with no counterpoise correction. Open shells are unrestricted, and so is a singlet where that lowers it. Each species has the spin that is lowest in ωB97M-V, which is the main method. ωB97M(2) is a double hybrid.", "CCSD(T)": "On restricted Hartree–Fock orbitals, in x2c-TZVPPall, plus MP2's change on going to x2c-QZVPPall with added diffuse functions. Hf to Hg instead have cc-pwCVTZ-PP and cc-pwCVQZ-PP, with core potentials. The valence is correlated, with any shells just under it, and the rest is frozen. It isn't extrapolated to a complete basis.", "thermal_terms": "An ideal gas at 1 bar, of rigid rotors with PBE0-D3(BJ)'s unscaled harmonic vibrations. The entropy of modes under about 100 cm⁻¹ is damped by Grimme's formula. Only one conformer counts, so entropies and free energies of floppy molecules are rough. All the methods share these terms, and the spin–orbit shift.", "charges_and_bond_orders": "Intrinsic charges and spin populations come from the DFT code's own form of intrinsic atomic orbitals, and bond orders are Wiberg–Mayer indices in similar orbitals.", "spin_orbit_coupling": "Only degenerate radicals' first-order lowering is counted, from their PBE0 orbitals, or for a free atom from the DFT code's built-in PBE atom."}, "check_against_measurements": "On 36 measured main-group bond enthalpies (nearly all to H, halogens or alkyls, and none of them to Ga or In), ωB97M-V is off by a mean of 10 kJ/mol (3.1%), and passes the marks that were set beforehand. Its changes between like molecules are 18% off, and 40 of the 40 clear ones have the right sign. The other methods' mean errors are PBE0-D3(BJ) 4.7% on 39, r²SCAN-D4 5.4% on 39, ωB97M(2) 3.3%, CCSD(T) 3.3% on 38. Cases that the two ωB97M functionals were probably fitted to don't count for those.", "check_of_the_search": "Of 139 random reactions that were searched again, with 2.5 times the effort and other random starts, 0 of 263 species and 2 of 32 saddles came out over 4 kJ/mol lower. The largest fall in a barrier was 41 kJ/mol (13%). The reaction enthalpies moved by a mean of 0.1 kJ/mol (0.04%). That leaves out 1 whose repeat hadn't ended.", "products_less_reactants": {"enthalpy_at_298_K_kJ_per_mol": {"ωB97M-V": 443.6, "PBE0-D3(BJ)": 430.3, "r²SCAN-D4": 433.2, "ωB97M(2)": 436.3, "CCSD(T)": 425.9}, "agreement": "The 5 values agree on its sign. They span 18 kJ/mol, or 4% of ωB97M-V's.", "its_parts_kJ_per_mol": {"ωB97M-V electronic energy": 449.0, "spin–orbit shift": -4.9, "PBE0-D3(BJ) zero-point energy": -4.2, "heating to 298 K": 3.6}, "PBE0-D3(BJ)_entropy_at_298_K_J_per_mol_K": 121, "ωB97M-V_Gibbs_energy_at_1_bar_kJ_per_mol": {"298 K": 408, "500 K": 383, "700 K": 358}, "D3(BJ)_dispersion's_part_of_PBE0's_value_kJ_per_mol": 4.8}, "the_broken_bond_in_PBE0-D3(BJ)": {"ligand": "Cl", "distances_Å": {"Si–Cl": 2.078}, "bond_order": 1.06, "relaxed_force_constant_N_per_m": 239, "ligand's_intrinsic_charge_e": -0.29, "ligand's_Bader_charge_e": -0.75, "electronic_energy_to_part_the_unrelaxed_fragments_kJ_per_mol": 435, "their_relaxation_afterwards_kJ_per_mol": {"the rest": 0, "the ligand": 0}}, "ceilings_on_the_rate": {"method": "A rough ceiling, as no path was searched: the equilibrium constant, times the rate at which the two products would rejoin if every collision of hard spheres 5 Å across did so, and at most kT/h. A barrier to rejoining, a change of spin or the need to line up makes the real rate lower, perhaps by powers of ten. It's the forward rate alone, in the high-pressure limit, so a small molecule at a reactor's pressure can be far slower, and a surface far faster. The rates aren't checked against measurements, and an error of 10 kJ/mol changes one 8-fold at 300 °C. The methods share their entropies, whose error can be tenfold too, and isn't in the spread.", "200 °C": {"log10_of_the_rate_per_s": {"ωB97M-V": -32.7, "PBE0-D3(BJ)": -31.3, "r²SCAN-D4": -31.6, "ωB97M(2)": -31.9, "CCSD(T)": -30.8}, "spread_across_methods_in_powers_of_ten": 2.0, "in_ωB97M-V": {"set_by": "the products' parting", "ΔH_kJ_per_mol": 444, "log10_of_the_prefactor_of_exp(−ΔH/RT)_per_s": 16.3}}, "300 °C": {"log10_of_the_rate_per_s": {"ωB97M-V": -24.2, "PBE0-D3(BJ)": -23.0, "r²SCAN-D4": -23.2, "ωB97M(2)": -23.5, "CCSD(T)": -22.6}, "spread_across_methods_in_powers_of_ten": 1.6, "in_ωB97M-V": {"set_by": "the products' parting", "ΔH_kJ_per_mol": 445, "log10_of_the_prefactor_of_exp(−ΔH/RT)_per_s": 16.4}}, "400 °C": {"log10_of_the_rate_per_s": {"ωB97M-V": -18.2, "PBE0-D3(BJ)": -17.2, "r²SCAN-D4": -17.4, "ωB97M(2)": -17.6, "CCSD(T)": -16.8}, "spread_across_methods_in_powers_of_ten": 1.4, "in_ωB97M-V": {"set_by": "the products' parting", "ΔH_kJ_per_mol": 445, "log10_of_the_prefactor_of_exp(−ΔH/RT)_per_s": 16.3}}}, "species": [{"species": "SiCl2", "name": "silicon dichloride", "formula": "Cl2Si", "spin": "singlet", "spins_tried": ["singlet", "triplet"], "starts_relaxed": {"by the learned potential": 14, "by DFT, until clearly higher": 6}, "in_PBE0-D3(BJ)": {"bonds_to_the_centre": [{"ligand": "Cl", "count": 2, "distances_Å": {"Si–Cl": 2.078}, "bond_order": 1.06, "relaxed_force_constant_N_per_m": 239, "ligand's_intrinsic_charge_e": -0.29}], "angles_degrees": {"Cl–Si–Cl": [101]}, "centre's_charge_e": {"intrinsic": 0.58, "Bader": 1.5}, "dipole_moment_D": 0.9, "highest_filled_level_eV": -7.79, "orbital_gap_eV": 4.89, "zero_point_energy_kJ_per_mol": 7.3, "entropy_at_298_K_J_per_mol_K": 282, "strongest_harmonic_infrared_bands_[cm⁻¹,km/mol]": [[196, 2], [512, 273]], "atoms_Å": "Si 0.000 0.000 0.000; Cl -1.897 -0.780 0.335; Cl 0.814 -1.434 -1.265"}}, {"species": "SiCl", "name": "silicon monochloride", "formula": "ClSi", "spin": "doublet", "⟨S²⟩_in_ωB97M-V": 0.752, "spins_tried": ["doublet", "quartet"], "starts_relaxed": {"by the learned potential": 18, "by DFT, until clearly higher": 2}, "in_PBE0-D3(BJ)": {"bonds_to_the_centre": [{"ligand": "Cl", "count": 1, "distances_Å": {"Si–Cl": 2.068}, "bond_order": 1.19, "relaxed_force_constant_N_per_m": 258, "ligand's_intrinsic_charge_e": -0.26}], "centre's_charge_e": {"intrinsic": 0.26, "Bader": 0.76}, "centre's_intrinsic_spin_population": 0.94, "dipole_moment_D": 0.78, "highest_filled_level_eV": -5.21, "orbital_gap_eV": 2.14, "zero_point_energy_kJ_per_mol": 3.2, "entropy_at_298_K_J_per_mol_K": 238, "strongest_harmonic_infrared_bands_[cm⁻¹,km/mol]": [[528, 105]], "atoms_Å": "Si 0.000 0.000 0.000; Cl -0.280 0.964 1.808"}}, {"species": "Cl", "name": "chlorine atom", "formula": "Cl", "smiles": "[Cl]", "spin": "doublet", "⟨S²⟩_in_ωB97M-V": 0.752}], "run_times": ["search over shapes, conformers and spins, with the learned potential OrbMol-v2, 2 runs (2 to 3 atoms): 11 to 14 s each on 4 vCPUs (AMD EPYC).", "PBE0-D3(BJ) relaxations and vibrations, in the DFT code, 3 runs (1 to 3 atoms): 5 to 36 s each on 4 vCPUs (AMD EPYC, Intel Xeon).", "single points in four functionals, with PBE0's charges and bond orders, in the DFT code, 3 runs (1 to 3 atoms): 7 to 12 s each on 4 vCPUs (AMD EPYC, Intel Xeon).", "CCSD(T) in a triple-zeta basis, and MP2 in a quadruple-zeta one, in the DFT code, 3 runs (1 to 3 atoms): 4 to 7 s each on 4 vCPUs (AMD EPYC).", "PBE0-D3(BJ) single points of the two unrelaxed fragments, in the DFT code (2 atoms): 4 s on 4 vCPUs (AMD EPYC)."]}